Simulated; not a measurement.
{"formula": "C22H27CoO6Ti", "space_group": "P1", "property": "spin–orbit splittings at the band edges", "method": {"name": "r²SCAN with spin–orbit coupling", "program": "dft", "known_error": "In our tests on 11 semiconductors with no atom heavier than tellurium, r²SCAN's split-off energies were typically 5% under the measured ones (in Carrier and Wei, arXiv:cond-mat/0403409), while its gaps are usually too narrow, and its spin splittings have had only one test against measurement (Sakano et al., arXiv:1205.3005)."}, "notes": ["The bands, and so the gap, were made self-consistent with spin–orbit coupling, with no atom moved.", "Coordinates of k are in the reciprocal axes of the conventional cell.", "The remaining notes are on the crystal's structure and ground state.", "In a crystal of molecules, the gap in r²SCAN+rVV10 was typically 35 to 45% narrower than by G₀W₀ in our tests."], "structure": {"cell": {"a": 7.44, "b": 9.414, "c": 9.44, "alpha": 112.07, "beta": 97.01, "gamma": 112.53}, "sites": [["Ti", "1a", 0.0064, -0.0029, -0.0001], ["Co", "1a", 0.1245, 0.7388, 0.4232], ["H", "1a", 0.0555, 0.3291, 0.3117], ["H", "1a", 0.0846, 0.3611, 0.0542], ["H", "1a", 0.1222, 0.1651, 0.7793], ["H", "1a", 0.1616, 0.2623, 0.4396], ["H", "1a", 0.2257, 0.7778, 0.9491], ["H", "1a", 0.2738, 0.9721, 0.2551], ["H", "1a", 0.2905, 0.9772, 0.8], ["H", "1a", 0.389, 0.3, 0.3005], ["H", "1a", 0.3997, 0.3026, 0.0221], ["H", "1a", 0.4154, 0.4108, 0.8109], ["H", "1a", 0.4559, 0.6258, 0.8786], ["H", "1a", 0.5579, 0.5668, 1.0139], ["H", "1a", 0.551, 0.8547, 0.8274], ["H", "1a", 0.5807, 0.3996, 0.5918], ["H", "1a", 0.5754, 0.5968, 0.6311], ["H", "1a", 0.6068, 0.9823, 0.4152], ["H", "1a", 0.6277, 0.9138, 0.1438], ["H", "1a", 0.7268, 0.1693, 0.0809], ["H", "1a", 0.7393, 0.2444, 0.3767], ["H", "1a", 0.7243, 0.3522, 0.8155], ["H", "1a", 0.7725, 0.8216, 0.2045], ["H", "1a", 0.8078, 0.5843, 0.629], ["H", "1a", 0.7981, 0.8517, 0.6424], ["H", "1a", 0.8582, 0.0151, 0.4848], ["H", "1a", 0.8744, 0.5335, 1.0066], ["H", "1a", 0.9126, 0.3119, 0.5628], ["H", "1a", 0.9635, 0.5147, 0.8376], ["C", "1a", -0.0037, 0.126, 0.8257], ["C", "1a", 0.0216, 0.2352, 0.3585], ["C", "1a", 0.1823, 0.665, 0.5571], ["C", "1a", 0.2303, 0.963, 0.5175], ["C", "1a", 0.2322, 0.6854, 0.2696], ["C", "1a", 0.2743, 0.915, 0.0053], ["C", "1a", 0.2999, 0.0173, 0.1663], ["C", "1a", 0.3025, 0.0193, 0.9257], ["C", "1a", 0.3554, 0.1892, 0.1894], ["C", "1a", 0.362, 0.191, 0.0427], ["C", "1a", 0.5257, 0.5463, 0.8901], ["C", "1a", 0.6682, 0.5404, 0.6619], ["C", "1a", 0.6929, 0.9629, 0.8491], ["C", "1a", 0.7197, 0.5881, 0.8403], ["C", "1a", 0.7596, 0.0313, 0.4032], ["C", "1a", 0.7592, 0.9393, 0.2332], ["C", "1a", 0.787, 0.1278, 0.9833], ["C", "1a", 0.8278, 0.4915, 0.8774], ["C", "1a", 0.8524, 0.2201, 0.4354], ["C", "1a", 0.8238, 0.9604, 0.7524], ["C", "1a", 0.8579, 0.6463, 0.3514], ["C", "1a", 0.9762, 0.2289, 0.9704], ["O", "1a", 0.2185, 0.6154, 0.6471], ["O", "1a", 0.3047, 0.1136, 0.579], ["O", "1a", 0.3088, 0.6569, 0.1697], ["O", "1a", 0.6812, 0.5884, 0.3092], ["O", "1a", 0.8549, 0.7697, 0.9326], ["O", "1a", 0.9454, 0.0625, 0.2232]], "relaxed_in": "r²SCAN+rVV10", "starting_structure": "a measured one from the Crystallography Open Database"}, "values": {"r²SCAN_gap_without_the_coupling_eV": 2.21, "r²SCAN_gap_with_the_coupling_eV": 2.21, "valence_top_at": "zone-boundary point k = (0.5, 0, −0.5)", "conduction_bottom_at": "zone-boundary point k = (0.5, 0, −0.5)", "valence_spin_splitting_meV": 0, "valence_spin_splitting_coefficient_α_eV_Å": "under 0.05", "conduction_spin_splitting_meV": 0, "conduction_spin_splitting_coefficient_α_eV_Å": "under 0.05"}, "ground_state": {"method": "r²SCAN+rVV10", "program": "dft", "energy_above_hull_meV_per_atom": 217, "magnetic_order": "none"}, "notes_on_the_results": {"notes": ["Without the coupling, neither edge is a threefold level that lies clear of the other bands, so no split-off energy is given.", "Spins at the valence edge: the band's two branches lie within 1 meV of each other. Near the zone-boundary point k = (0.5, 0, −0.5) they have no splitting that is linear in k, or one with a coefficient under 0.05 eV Å. The fit gives about 0.013, which is too small to be resolved here.", "Spins at the conduction edge: the band's two branches lie within 1 meV of each other. Near the zone-boundary point k = (0.5, 0, −0.5) they have no splitting that is linear in k, or one with a coefficient under 0.05 eV Å.", "The remaining notes are on the crystal's structure and ground state.", "Its volume ends 6% smaller than in the measured structure from which it began. The calculation leaves out thermal and zero-point expansion."]}, "run_times": {"this_property": ["r²SCAN single point, 2 runs (57 atoms): 10 s (3×3×3 k-mesh) and 23 s (80 k-points) on 16 vCPUs (AMD EPYC).", "r²SCAN single point with band energies, 2 runs (57 atoms, 3×3×3 k-mesh): 36 s (bands at 61 k-points) and 53 s (bands at 107 k-points) on 16 vCPUs (AMD EPYC).", "r²SCAN+SOC single point with band energies (57 atoms, 3×3×3 k-mesh, with a search for the band edges over many further k-points): 2.6 min on 16 vCPUs (AMD EPYC).", "Together these used 74 vCPU-minutes."]}}